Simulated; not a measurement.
{"formula": "AgVO3", "space_group": "R-3", "property": "refractive index and optical absorption", "method": {"name": "r²SCAN by independent particles, moved to HSE06's gap, without excitons, local fields, phonons or spin–orbit coupling", "program": "dft", "known_error": "In our tests on 54 crystals with direct gaps over 1.2 eV, it missed the refractive index measured below the gap by 3% on average, while Abbe numbers were about a quarter too high, and absorption near the edge was often only half the measured."}, "notes": ["The onsets share the error of HSE06's gap. In our tests on 25 oxides of early transition metals to which it gave 2 to 4 eV, HSE06 missed the measured gap, mostly an edge of absorption, by 0.4 eV on average, and was usually too wide.", "The remaining notes are on the crystal's structure and ground state.", "r²SCAN puts Cu's and Ag's filled d levels too high, so such a compound's gap is typically 0.8 to 1.5 eV too narrow, and can close."], "values": {"refractive_index_at_long_wavelengths": 2.61, "electronic_permittivity": 6.83, "refractive_index_at_589_nm": 2.88, "refractive_index_at_589_nm_by_polarisation": {"across c": 2.97, "along c": 2.7}, "birefringence_at_long_wavelengths": 0.21, "birefringence_at_589_nm": 0.269, "abbe_number": 6.2, "onset_of_direct_absorption_at_1_per_μm_eV": 2.78, "onset_above_band_gap_eV": 0.1, "onset_of_direct_absorption_at_10_per_μm_eV": 3.06, "direct_absorption_at_589_nm_per_μm": 0, "efficiency_of_an_ideal_solar_cell_0.5_μm_thick_by_direct_absorption_percent": 7.1}, "structure": {"cell": {"a": 5.025, "c": 16.282}, "sites": [["Ag", "6c", 0, 0, 0.1456], ["V", "6c", 0, 0, 0.3526], ["O", "18f", 0.003, 0.3889, 0.9342]], "relaxed_in": "r²SCAN", "starting_structure": "a calculated one from the Open Quantum Materials Database"}, "ground_state": {"method": "r²SCAN", "program": "dft", "energy_above_hull_meV_per_atom": 24, "magnetic_order": "none"}, "notes_on_the_results": {"notes": ["Every transition is moved up by 1.05 eV, which makes the least direct gap 2.78 eV, as in HSE06. The band gap in HSE06 is 2.68 eV, and without phonons nothing is absorbed between the two.", "The transition across r²SCAN's least direct gap, at Γ, is weak: its Kane energy 2|p|²/m is 0.26 eV, as a mean over polarisations (0.39 across c and 0.00 along c). That is summed over the 2 transitions within about 0.03 eV of the lowest. The first transition at that point whose mean Kane energy is 1 eV or more lies 0.87 eV higher.", "Some polarisation reaches 1 per μm at 2.78 eV, and at 2.91 eV all of them do, a spread of 0.13 eV. By axis, it is first reached at 2.78 eV across c and 2.91 eV along c.", "Up to 10 eV, the mean ε₂, smoothed by 0.1 eV, has peaks of 9.4 at 3.7 eV, 6.6 at 6.0 eV and 5.5 at 8.0 eV.", "Sunlight (AM1.5G) offers 4.2 mA/cm² above the band gap of 2.68 eV, of which a film 500 nm thick on a mirror, with no reflection at its front, absorbs 3.3 by direct transitions. With only the radiative loss of a perfect absorber with that gap, a film's efficiency would be 7.1%.", "The remaining notes are on the crystal's structure and ground state.", "The crystal lies 24 meV per atom above another structure of this formula, one from the Materials Project in space group Cm."]}, "run_times": {"this_property": ["HSE06 single point with band energies (10 atoms, 81 k-points, bands at 5 k-points): 18 s on 16 vCPUs (AMD EPYC).", "r²SCAN single point with independent-particle optics (10 atoms, 196 k-points, 88 bands, k·p interpolation between the k-points): 43 s on 4 vCPUs (Intel Xeon).", "r²SCAN single point with independent-particle optics (10 atoms, 196 k-points, 1 k-point for the optics, 25 empty bands): 15 s on 4 vCPUs (Intel Xeon).", "Together these used 8.7 vCPU-minutes."]}}